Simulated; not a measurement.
{"material": "amorphous Ta₇₀Nb₁₈Bi₁₂ oxide", "family": "optical oxide films and glasses", "design": {"base": "Ta", "second": "Nb", "second_percent": 18, "third": "Bi", "third_percent": 12, "fourth": null, "fourth_percent": 0}, "nominal_atomic_percent": {"Bi": 3.55, "Nb": 5.33, "O": 70.41, "Ta": 20.71}, "method": "The learned potential PET-MAD-S 1.6 cooled 6 melts of about 101 atoms (starting temperature 3900 to 4400 K) at 86 to 96 K/ps, with its pressure corrected to DFT's, to 45% of their starting temperature, and then to 300 K in a few ps. r²SCAN+rVV10 then relaxed each glass's atoms and volume at 0 K. Springs kept the hot anions from pairing. So fast a quench leaves more disorder than a real glass has, and the composition may really crystallise or unmix. VASP then calculated the cells in r²SCAN+rVV10 at one k-point, without spin. A cell counts as relaxed if no force is over 0.15 eV/Å. A learned potential proposes how the ions follow a strain or a field, and directions in which it slides are pinned. That can leave one cell's modulus a fifth too high. The moduli are Voigt's averages, an upper bound. Neighbours are counted within 1.32 times the cation's usual distance to its three nearest anions, and their means are over the cations. The mean bond length averages each kind of bond's median. The formation energy is from the elements' crystals and molecules, whose runs had their own cutoff and k-meshes, with no correction. The electrons' responses are plain r²SCAN's. The spectrum is of independent electrons on a finer mesh, with the empty bands raised by HSE06's shift. Tauc's line is fitted where α is 30,000 to 200,000 per cm, and no gap is given where it ends well below the cells' lowest transitions. The index is at 633 nm, from ε∞ in a finite field, with that spectrum's dispersion.", "check_against_measurements": {"summary": "Against measurements on dense films and bulk glasses of oxides and oxynitrides, this method's mean error, and its root-mean-square error in a change, were: density 1% low and 5% (45 cases); Young's modulus 18% low and 21% (29 cases); index 1% high and 3% (34 cases); dielectric constant κ 3% low and 37% (76 cases); Tauc gap 13% low and 23% (31 cases, and 1 with no value). Over amorphous materials of all sorts, they were 1% high and 2% for 50 bond lengths, and 1% high and 13% for 53 coordination numbers. No formation energy or thermal conductivity was compared.", "properties": {"density": {"bar": "met", "least_change_taken_as_resolved": "12%"}, "Young's modulus": {"bar": "missed, with an error in a change of 21% (23% among films), against a bar of 11% and 64% for predicting no change", "least_change_taken_as_resolved": "26%"}, "refractive index": {"bar": "missed, with an error in a change of 4.1% among films, against a bar of 3.5% and 19% for predicting no change", "least_change_taken_as_resolved": "7%"}, "dielectric constant κ": {"bar": "missed, with an error in a change of 37% (45% among films), against a bar of 15% and 90% for predicting no change", "least_change_taken_as_resolved": "57%"}, "Tauc gap": {"bar": "missed, with an error in a change of 23%, against a bar of 9% and 39% for predicting no change", "least_change_taken_as_resolved": "26%"}, "mean bond length": {"bar": "missed, with an error in a change of 2.7% among films, against a bar of 2% and 22% for predicting no change", "least_change_taken_as_resolved": "4%"}, "mean coordination number": {"bar": "missed, with an error in a change of 13% (15% among films), against a bar of 10% and 69% for predicting no change", "least_change_taken_as_resolved": "17%"}}}, "density_g_per_cm3": {"mean": 7.109, "standard_error": 0.098, "cells": 6}, "youngs_modulus_gpa": {"mean": 82.504, "standard_error": 2.675, "cells": 6}, "refractive_index": {"mean": 2.165, "standard_error": 0.014, "cells": 4}, "static_dielectric_constant": {"mean": 21.163, "standard_error": 0.564, "cells": 4}, "tauc_gap_ev": {"mean": 4.278, "standard_error": 0.064, "cells": 4}, "mean_coordination": {"mean": 5.7, "standard_error": 0.065, "cells": 6}, "mean_bond_length_angstrom": {"mean": 2.01, "standard_error": 0.007, "cells": 6}, "formation_energy_ev_per_atom": {"mean": -2.85, "standard_error": 0.009, "cells": 6}, "reuss_lower_bound_on_youngs_modulus_gpa": 69.105, "neighbours": {"Bi": {"O": {"number": 5.909, "median_distance_angstrom": 2.335}}, "Nb": {"O": {"number": 5.688, "median_distance_angstrom": 1.969}}, "O": {"Bi": {"number": 0.304, "median_distance_angstrom": 2.335}, "Nb": {"number": 0.425, "median_distance_angstrom": 1.969}, "Ta": {"number": 1.668, "median_distance_angstrom": 1.961}}, "Ta": {"O": {"number": 5.667, "median_distance_angstrom": 1.961}}}, "spectrum": {"note": "Near and below the gap it includes the defect states that so fast a quench leaves.", "photon_energy_ev": [3.3, 3.8, 4.3, 4.8, 5.3, 5.8, 6.3, 6.8, 7.3], "epsilon_2": [0.0, 0.006, 0.042, 0.686, 2.249, 4.396, 5.852, 6.19, 5.808]}, "notes_on_the_results": {"remarks": ["HSE06's highest filled and lowest empty levels at Γ, which may be a defect's, lie 4.35, 4.30, 3.70, 4.32 eV apart in the cells. It puts the six levels on each side of the gap 0.99 eV further apart, on average, than r²SCAN does.", "Tauc's line is fitted to the cells' mean r²SCAN spectrum of independent electrons, raised by that much, where α is 30,000 to 200,000 cm⁻¹. α first reaches 10,000 cm⁻¹ at 4.50 eV and 100,000 cm⁻¹ at 4.95 eV.", "The cells' own indices are 2.203, 2.156, 2.162, 2.138, and those cells' mean density is 7.146 g/cm³."]}, "run_times": ["melt and quench on the learned potential PET-MAD-S 1.6 (with VASP's single points, to correct its pressure), 6 runs (101 to 102 atoms): 7,052 to 9,235 s each on 4 vCPUs (AMD EPYC).", "r²SCAN+rVV10 relaxation in VASP, 6 runs (101 to 102 atoms): 521 to 1,737 s each on 16 vCPUs (AMD EPYC, Intel Xeon).", "r²SCAN response to a field in VASP, 4 runs (101 to 102 atoms): 2,071 to 2,838 s each on 16 vCPUs (AMD EPYC, Intel Xeon).", "r²SCAN response to a field in VASP (again, by damped steps, as the Born charges had missed their sum rule), 4 runs (101 to 102 atoms): 2,809 to 7,561 s each on 16 vCPUs (AMD EPYC, Intel Xeon).", "r²SCAN+rVV10 force constants in VASP, 4 runs (101 to 102 atoms): 496 to 1,234 s each on 16 vCPUs (AMD EPYC, Intel Xeon).", "r²SCAN+rVV10 elastic constants in VASP, 6 runs (101 to 102 atoms): 986 to 1,469 s each on 16 vCPUs (AMD EPYC, Intel Xeon).", "HSE06 levels in VASP, 4 runs (101 to 102 atoms): 363 to 550 s each on 16 vCPUs (AMD EPYC).", "r²SCAN optical spectrum in VASP, 4 runs (101 to 102 atoms): 606 to 1,057 s each on 16 vCPUs (AMD EPYC, Intel Xeon)."]}